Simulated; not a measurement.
{"material": "amorphous Hf₆₀Y₃₀Al₁₀ oxynitride with 50% N", "nominal_atomic_percent": {"Al": 4.1, "Hf": 24.59, "N": 29.51, "O": 29.51, "Y": 12.3}, "how_its_cells_were_made": "The learned potential PET-MAD-S 1.6 cooled 6 melts of about 101 atoms (starting temperature 4400 to 4500 K) at 97 to 99 K/ps, with its pressure corrected to DFT's, to 45% of their starting temperature, and then to 300 K in a few ps. VASP, in r²SCAN+rVV10 without spin, then relaxed each glass's atoms and volume at 0 K. Springs kept the hot anions from pairing. So fast a quench leaves more disorder than a real glass has, and the composition may really crystallise or unmix.", "cell": "Number 5 of 6. One cell's values scatter about the glass's.", "atoms_in_the_cell": {"Al": 4, "Hf": 26, "N": 31, "O": 31, "Y": 13}, "structure": {"method": "A learned potential's quench, last relaxed in r²SCAN+rVV10 by our DFT code.", "cubic_cell_side_angstrom": 11.159, "positions_angstrom": {"Al": [[7.84, 10.76, 4.1], [11.13, 10.62, 8.75], [6.56, 8.14, 2.75], [1.46, 5.47, 10.69]], "Hf": [[10.16, 10.11, 0.83], [2.89, 1.03, 2.66], [10.29, 7.88, 9.73], [8.28, 3.09, 4.88], [4.04, 7.38, 11.14], [8.58, 10.7, 7.27], [10.44, 2.59, 7.91], [8.63, 7.61, 6.96], [5.48, 10.11, 8.68], [0.73, 8.14, 6.92], [6.68, 10.25, 0.97], [1.17, 7.39, 1.86], [10.29, 5.31, 5.21], [3.78, 8.83, 2.71], [2.55, 2.77, 5.35], [10.34, 8.91, 4.33], [2.59, 1.82, 8.2], [3.52, 4.13, 2.52], [4.67, 1.38, 10.83], [3.34, 6.28, 4.69], [6.52, 5.88, 4.56], [5.74, 1.28, 6.23], [9.89, 4.58, 10.49], [4.61, 4.45, 9.95], [5.9, 8.95, 5.69], [1.42, 5.14, 7.82]], "N": [[11.04, 6.46, 0.06], [8.32, 5.18, 5.77], [5.55, 8.46, 1.19], [3.76, 1.3, 6.52], [4.6, 8.5, 9.6], [5.78, 5.58, 8.72], [9.95, 9.07, 7.88], [7.81, 9.52, 2.71], [7.08, 9.01, 7.65], [2.25, 4.53, 4.23], [5.17, 8.06, 3.97], [4.84, 5.37, 3.32], [9.27, 10.39, 5.26], [11.05, 4.37, 6.81], [2.27, 6.75, 6.56], [2.6, 8.5, 0.86], [10.76, 8.75, 2.26], [10.44, 3.42, 0.81], [8.9, 3.41, 9.1], [0.65, 4.08, 9.59], [4.03, 2.34, 3.73], [8.03, 1.39, 3.72], [9.66, 0.61, 8.65], [10.34, 7.38, 5.69], [2.36, 7.59, 3.47], [10.17, 3.35, 4.08], [1.0, 1.66, 6.79], [6.15, 11.08, 10.34], [6.27, 10.83, 5.11], [0.1, 9.6, 10.36], [3.02, 5.89, 9.72]], "O": [[2.12, 5.41, 1.26], [7.4, 2.62, 0.99], [5.35, 5.78, 0.16], [6.53, 3.07, 6.15], [3.19, 2.74, 10.0], [3.26, 10.46, 3.68], [4.31, 9.34, 6.87], [7.47, 7.68, 5.26], [1.98, 2.72, 1.89], [2.82, 3.71, 7.28], [2.89, 0.56, 0.58], [1.61, 1.26, 4.22], [6.78, 0.62, 7.81], [3.86, 0.28, 9.13], [8.21, 5.65, 0.18], [5.82, 2.73, 9.66], [7.05, 4.0, 3.54], [8.69, 6.56, 8.7], [5.27, 0.38, 1.65], [7.38, 6.57, 2.74], [8.74, 8.44, 11.06], [11.08, 0.61, 1.42], [1.51, 9.82, 7.9], [9.18, 1.96, 6.41], [0.45, 6.91, 8.52], [4.77, 3.23, 1.04], [1.17, 0.79, 9.41], [5.1, 6.31, 5.97], [10.72, 6.13, 3.13], [8.51, 0.16, 0.56], [0.76, 9.61, 5.25]], "Y": [[6.69, 4.71, 1.48], [2.37, 10.07, 10.26], [7.82, 1.55, 9.94], [2.63, 10.6, 5.88], [9.26, 1.9, 1.89], [6.07, 2.03, 2.8], [9.25, 7.02, 1.64], [7.36, 4.38, 7.78], [6.97, 7.07, 10.03], [4.16, 7.01, 7.86], [10.76, 1.12, 5.06], [1.09, 2.17, 11.15], [0.42, 4.19, 2.59]]}}, "density": {"method": "The volume that VASP's r²SCAN+rVV10 gave after the learned potential's quench.", "known_error": "It was 4% from the measured density (root mean square) in 45 oxide glasses and dense films.", "g_per_cm3": 8.17}, "thermal_conductivity": {"method": "Calculated by the harmonic theory of Allen and Feldman, in r²SCAN+rVV10 without spin, by our plane-wave PAW DFT code. That relaxed the cell's atoms again at its volume, to 0.003 eV/Å, and found its force constants by perturbation theory, at 500 eV and Γ. They were interpolated to 4×4×4 wavevectors, with the long-ranged forces of the Born charges. A mode's diffusivity sums its couplings to the others by the heat flux, and we gave that sum's delta function a Gaussian's standard deviation of 1.1 meV, which is four spacings of the lower half of the modes. The modes have Bose–Einstein statistics, and the structure is frozen at every temperature. Anharmonicity, the long free paths of sound waves, any electrons' heat and a film's interfaces are left out.", "known_error": "It usually reads low, and it failed its check on films. For about 55 bulk oxide glasses at room temperature, it gave a median 0.8 of the measured value, and 0.65 to 1.1 for eight in ten. About a quarter of those were measured as diffusivities, which we multiplied by our own heat capacities. For 19 oxide and nitride films the median was 0.8 too, but that range was 0.5 to 1.6, and it predicted the changes between one laboratory's films no better than assuming none. In–Zn and In–Ga–Zn oxides read 0.45 to 0.75, and no oxide of Hf or Zr could be checked. Other temperatures are nearly unchecked, and the cold values can be much lower still, as Si₃N₄'s was at 100 K.", "at_300_k_w_per_m_k": 0.791, "along_x_y_and_z_at_300_k_w_per_m_k": [0.78, 0.799, 0.794], "by_temperature_w_per_m_k": {"100 K": 0.407, "150 K": 0.549, "200 K": 0.657, "250 K": 0.735, "300 K": 0.791, "400 K": 0.861, "500 K": 0.9, "600 K": 0.923}}, "dielectric_response": {"method": "Perturbation theory in r²SCAN+rVV10 by our DFT code, on a shifted 2×2×2 mesh, with the ions' part from the harmonic modes at Γ. One soft mode can dominate that part in a cell.", "known_error": "These weren't themselves checked against measurements. In 356 oxide cells both constants were a median 2% above those of a method in VASP, whose static constant erred by about 25% against measured oxides. That one was 1.6 to 1.8 times too high for five of nine films with much La or Zr, and only 0.4 to 0.6 of the four highest measured constants, those of Nb₂O₅, SrTa₂O₆, LaLuO₃ and a bismuth borate.", "electronic_dielectric_constant": 5.61, "static_dielectric_constant": 24.4, "mean_born_charges_e": {"Al": 2.68, "Hf": 4.7, "N": -3.24, "O": -2.66, "Y": 3.85}}, "run_times": ["r²SCAN+rVV10 relaxation, perturbation theory with a field and Allen–Feldman sums in our DFT code (105 atoms): 1,109 s on 16 vCPUs (AMD EPYC)."]}